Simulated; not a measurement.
{"series": "Ions by the loss of H from SiHₙF, in the gas", "what_changes": "the number of H ligands, n", "about": "These values are gathered from the members' own records, and the series may have further members that aren't given here. A pair of members is compared in the methods that have both. The methods disagree on it if two put it in opposite orders, each by more than any stated margin, and it's otherwise too close to tell if one is within that margin. Signs are counted likewise. A percentage is null where the mean size is within the margin. Agreement between methods doesn't show that they're right.", "quantities": [{"quantity": "the threshold at 0 K of dissociative attachment, with the electron on what is lost, in eV", "methods_and_checks": ["A threshold is the least energy that an electron has to bring for the parts at rest, with no barrier or resonance calculated, and a negative one means that the step gives out energy. Single points in PySCF, in a triple-zeta basis with diffuse functions (quadruple zeta for CCSD(T)), on ωB97X-D3(BJ) structures, with a shared spin–orbit shift and, unless the value is vertical, zero-point energy. A member may never have been made. Each ion has the lowest form that any start reached. Other isomers weren't searched for, and may lie lower. Thresholds of attachment aren't checked against measurements."], "members": [{"member": "e⁻ + SiHF → SiF + H⁻", "ωB97M-V": 2.42, "PBE0-D3(BJ)": 2.4, "r²SCAN-D4": 2.34, "B2GP-PLYP-D3(BJ)": 2.54, "CCSD(T)": 2.44}, {"member": "e⁻ + SiH2F → SiHF + H⁻", "ωB97M-V": 1.55, "PBE0-D3(BJ)": 1.97, "r²SCAN-D4": 2.05, "B2GP-PLYP-D3(BJ)": 1.97, "CCSD(T)": 1.73}, {"member": "e⁻ + SiH3F → SiH2F + H⁻", "ωB97M-V": 3.24, "PBE0-D3(BJ)": 3.2, "r²SCAN-D4": 3.11, "B2GP-PLYP-D3(BJ)": 3.4, "CCSD(T)": 3.29}], "agreement": {"margin": 0.05, "all methods": {"on_each_member's_sign": {"agree": 3, "disagree": 0}, "on_each_pair's_order": {"agree": 3, "disagree": 0}}, "PBE0-D3(BJ) against ωB97M-V": {"on_each_member's_sign": {"agree": 3, "disagree": 0}, "on_each_pair's_order": {"agree": 3, "disagree": 0}, "mean_difference": 0.12, "mean_absolute_difference_as_percent_of_the_mean_size": 6.7, "mean_absolute_difference_in_changes_between_members_as_percent_of_their_mean_size": 27.2}, "r²SCAN-D4 against ωB97M-V": {"on_each_member's_sign": {"agree": 3, "disagree": 0}, "on_each_pair's_order": {"agree": 3, "disagree": 0}, "mean_difference": 0.0967, "mean_absolute_difference_as_percent_of_the_mean_size": 9.8, "mean_absolute_difference_in_changes_between_members_as_percent_of_their_mean_size": 37.3}, "B2GP-PLYP-D3(BJ) against ωB97M-V": {"on_each_member's_sign": {"agree": 3, "disagree": 0}, "on_each_pair's_order": {"agree": 3, "disagree": 0}, "mean_difference": 0.233, "mean_absolute_difference_as_percent_of_the_mean_size": 9.7, "mean_absolute_difference_in_changes_between_members_as_percent_of_their_mean_size": 17.8}, "CCSD(T) against ωB97M-V": {"on_each_member's_sign": {"agree": 3, "disagree": 0}, "on_each_pair's_order": {"agree": 3, "disagree": 0}, "mean_difference": 0.0833, "mean_absolute_difference_as_percent_of_the_mean_size": 3.5, "mean_absolute_difference_in_changes_between_members_as_percent_of_their_mean_size": 9.5}}}, {"quantity": "the threshold at 0 K of dissociative ionisation, in eV", "methods_and_checks": ["A threshold is the least energy that an electron has to bring for the parts at rest, with no barrier or resonance calculated, and a negative one means that the step gives out energy. Single points in PySCF, in a triple-zeta basis with diffuse functions (quadruple zeta for CCSD(T)), on ωB97X-D3(BJ) structures, with a shared spin–orbit shift and, unless the value is vertical, zero-point energy. A member may never have been made. Each ion has the lowest form that any start reached. Other isomers weren't searched for, and may lie lower. The check that follows covers only the members that are marked as within it. On 16 measured thresholds of dissociative ionisation (of halomethanes, three hydrides and three carbonyls), ωB97M-V is off by a mean of 0.25 eV (2.1%), which passes the limit of 3% that was set beforehand, as do its trends."], "members": [{"member": "e⁻ + SiHF → SiF⁺ + H + 2 e⁻", "ωB97M-V": 10.34, "PBE0-D3(BJ)": 10.51, "r²SCAN-D4": 10.58, "B2GP-PLYP-D3(BJ)": 10.39, "CCSD(T)": 10.52}, {"member": "e⁻ + SiH2F → SiHF⁺ + H + 2 e⁻", "ωB97M-V": 11.76, "PBE0-D3(BJ)": 11.88, "r²SCAN-D4": 11.94, "B2GP-PLYP-D3(BJ)": 11.8, "CCSD(T)": 11.94}, {"member": "e⁻ + SiH3F → SiH2F⁺ + H + 2 e⁻", "ωB97M-V": 11.96, "PBE0-D3(BJ)": 11.98, "r²SCAN-D4": 12.06, "B2GP-PLYP-D3(BJ)": 11.93, "CCSD(T)": 12.05}], "agreement": {"margin": 0.05, "all methods": {"on_each_member's_sign": {"agree": 3, "disagree": 0}, "on_each_pair's_order": {"agree": 3, "disagree": 0}}, "PBE0-D3(BJ) against ωB97M-V": {"on_each_member's_sign": {"agree": 3, "disagree": 0}, "on_each_pair's_order": {"agree": 3, "disagree": 0}, "mean_difference": 0.103, "mean_absolute_difference_as_percent_of_the_mean_size": 0.9, "mean_absolute_difference_in_changes_between_members_as_percent_of_their_mean_size": 9.3}, "r²SCAN-D4 against ωB97M-V": {"on_each_member's_sign": {"agree": 3, "disagree": 0}, "on_each_pair's_order": {"agree": 3, "disagree": 0}, "mean_difference": 0.173, "mean_absolute_difference_as_percent_of_the_mean_size": 1.5, "mean_absolute_difference_in_changes_between_members_as_percent_of_their_mean_size": 8.6}, "B2GP-PLYP-D3(BJ) against ωB97M-V": {"on_each_member's_sign": {"agree": 3, "disagree": 0}, "on_each_pair's_order": {"agree": 3, "disagree": 0}, "mean_difference": 0.02, "mean_absolute_difference_as_percent_of_the_mean_size": 0.4, "mean_absolute_difference_in_changes_between_members_as_percent_of_their_mean_size": 4.9}, "CCSD(T) against ωB97M-V": {"on_each_member's_sign": {"agree": 3, "disagree": 0}, "on_each_pair's_order": {"agree": 3, "disagree": 0}, "mean_difference": 0.15, "mean_absolute_difference_as_percent_of_the_mean_size": 1.3, "mean_absolute_difference_in_changes_between_members_as_percent_of_their_mean_size": 5.6}}}, {"quantity": "the threshold at 0 K of dissociative attachment, with the electron on what remains, in eV", "methods_and_checks": ["A threshold is the least energy that an electron has to bring for the parts at rest, with no barrier or resonance calculated, and a negative one means that the step gives out energy. Single points in PySCF, in a triple-zeta basis with diffuse functions (quadruple zeta for CCSD(T)), on ωB97X-D3(BJ) structures, with a shared spin–orbit shift and, unless the value is vertical, zero-point energy. A member may never have been made. Each ion has the lowest form that any start reached. Other isomers weren't searched for, and may lie lower. Thresholds of attachment aren't checked against measurements."], "members": [{"member": "e⁻ + SiHF → SiF⁻ + H", "ωB97M-V": 2.44, "PBE0-D3(BJ)": 2.03, "r²SCAN-D4": 1.99, "B2GP-PLYP-D3(BJ)": 2.28, "CCSD(T)": 2.33}, {"member": "e⁻ + SiH2F → SiHF⁻ + H", "ωB97M-V": 1.69, "PBE0-D3(BJ)": 1.68, "r²SCAN-D4": 1.76, "B2GP-PLYP-D3(BJ)": 1.8, "CCSD(T)": 1.77}, {"member": "e⁻ + SiH3F → SiH2F⁻ + H", "ωB97M-V": 2.46, "PBE0-D3(BJ)": 2.4, "r²SCAN-D4": 2.48, "B2GP-PLYP-D3(BJ)": 2.57, "CCSD(T)": 2.55}], "agreement": {"margin": 0.05, "all methods": {"on_each_member's_sign": {"agree": 3, "disagree": 0}, "on_each_pair's_order": {"agree": 2, "disagree": 0, "too_close_to_tell": 1}}, "PBE0-D3(BJ) against ωB97M-V": {"on_each_member's_sign": {"agree": 3, "disagree": 0}, "on_each_pair's_order": {"agree": 2, "disagree": 0, "too_close_to_tell": 1}, "mean_difference": -0.16, "mean_absolute_difference_as_percent_of_the_mean_size": 7.3, "mean_absolute_difference_in_changes_between_members_as_percent_of_their_mean_size": 51.9}, "r²SCAN-D4 against ωB97M-V": {"on_each_member's_sign": {"agree": 3, "disagree": 0}, "on_each_pair's_order": {"agree": 2, "disagree": 0, "too_close_to_tell": 1}, "mean_difference": -0.12, "mean_absolute_difference_as_percent_of_the_mean_size": 8.2, "mean_absolute_difference_in_changes_between_members_as_percent_of_their_mean_size": 67.5}, "B2GP-PLYP-D3(BJ) against ωB97M-V": {"on_each_member's_sign": {"agree": 3, "disagree": 0}, "on_each_pair's_order": {"agree": 2, "disagree": 0, "too_close_to_tell": 1}, "mean_difference": 0.02, "mean_absolute_difference_as_percent_of_the_mean_size": 5.8, "mean_absolute_difference_in_changes_between_members_as_percent_of_their_mean_size": 35.1}, "CCSD(T) against ωB97M-V": {"on_each_member's_sign": {"agree": 3, "disagree": 0}, "on_each_pair's_order": {"agree": 2, "disagree": 0, "too_close_to_tell": 1}, "mean_difference": 0.02, "mean_absolute_difference_as_percent_of_the_mean_size": 4.2, "mean_absolute_difference_in_changes_between_members_as_percent_of_their_mean_size": 26.0}}}]}